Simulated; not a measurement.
{"subject": "InSb with Si on 6.25% of the In sites (9.0×10²⁰ cm⁻³)", "series": ["Dopants on 6.25% of the In sites of InSb (9.0×10²⁰ cm⁻³)", "Si on In in InSb"], "host": {"name": "InSb", "space_group": "F-43m", "conventional_vectors_ang": {"a": [6.521, 0.0, 0.0], "b": [0.0, 6.521, 0.0], "c": [0.0, 0.0, 6.521]}, "about": "Its lattice was relaxed beforehand in our DFT code, with r²SCAN+rVV10.", "conduction_edge_at": "Γ", "valence_edge_at": "Γ"}, "cell": {"about": "One neutral dopant in a periodic cell with the undoped lattice, so the dopants form an ordered array, all of them substitutional, with no pairs, clusters or compensating defects. It doesn't show whether so much can be dissolved, or how much of it would be active in a real sample. In particular, one neutral dopant can't form a negative DX centre by taking another's electron.", "formula": "In15Sb16Si", "nearest_dopants_apart_ang": 11.3, "vectors_ang": [[-6.521, 6.521, 6.521], [6.521, -6.521, 6.521], [6.521, 6.521, -6.521]]}, "structure": {"method": "r²SCAN in VASP 6.6.1 (our patched build), on a k-mesh of 3×3×3, through Γ, with our own optimiser. PBEsol first relaxed 6 starts with no symmetry in a cell of 64 atoms: the dopant on its site, with its neighbours moved out or in, with a bond broken in either of two ways, and shaken. r²SCAN then relaxed the lowest few there, each with the symmetry that it nearly had, and the best once more with no symmetry and a bond stretched. The lowest, and up to three others that might be lower at this concentration, were then relaxed in this cell. A form with less symmetry is taken only if it's lower by about 0.03 eV. In r²SCAN, a dopant whose valence differs from the replaced atom's began with a moment, and unless one is given lost it, or was lower without it. A hybrid's own relaxation, which wasn't run, might trap a carrier that this leaves free.", "site": "In site, beside 4 Sb", "point_group": "-43m", "keeps_the_site's_symmetry": true, "dopant's_move_ang": 0.0, "bonds_ang": ["Sb 2.659", "Sb 2.659", "Sb 2.659", "Sb 2.659"], "the_replaced_atom's_bonds_ang": ["Sb 2.824", "Sb 2.824", "Sb 2.824", "Sb 2.824"], "atoms_near_the_dopant_ang": ["Si 0.000 0.000 0.000", "Sb 1.535 -1.535 -1.535", "Sb -1.535 1.535 -1.535", "Sb -1.535 -1.535 1.535", "Sb 1.535 1.535 1.535"]}, "lattice_strain": {"method": "r²SCAN in VASP 6.6.1 (our patched build): the doped cell's stress, less the undoped cell's and corrected for the plane waves' cutoff and the forces left on its atoms, over the host's stiffness. This is the strain that would free the cell, to first order, averaged over the dopant's orientations. It includes the free carriers' own effect. The bands below are at the undoped lattice, and the gap's further change is the undoped host's under this strain, in r²SCAN.", "known_error": "Against measured lattices, for 17 dopants in Si, Ge, diamond, GaAs, GaSb and two oxides, the median error in the strain over the dopants' density was 0.25 Å³, or 9%, with every sign right, which passed our check. In those oxides, Nb's in SrTiO₃ was 1% too large, and Sn's in In₂O₃ 37% too small. It has no layered host. ", "mean_linear_strain_percent": -0.221, "linear_strain_over_the_dopants'_density_ang3": -2.45, "gap's_further_change_eV": 0.04}, "bands": {"method": "Each method is a self-consistent run in VASP 6.6.1 (our patched build) on the structure above, with a Gaussian smearing of 0.08 eV and no spin–orbit coupling. Our own script unfolds its orbitals by projecting them on the host's Bloch states. A doped cell's band edge is where most of the weight of the host's edge state has gone, so the dopant's own states may lie in the gap beyond it. Where the dopant splits degenerate states, an edge or valley is the mean of those that fold onto one k-point of the cell. Changes are from the same cell with no dopant, and an edge's own shift is against the mean potential at the cores of the host's atoms beyond the dopant's neighbours. A share on an atom is that of the weight within all the atoms' spheres. Carriers count as free where over half of their orbital (or 35%, if that gives a whole number of them) lies on the host's few states nearest the edge, or nearly all on its nearest dozen, and the edge itself holds some. Two filled orbitals that share one such state evenly count as one. The plane waves reach 330 eV, with the PAW files In_d_GW, Sb_GW and Si_GW. The undoped host's Fermi surface for that many carriers comes from fine k-meshes of its primitive cell, in the same method, at 0 K, and gives the rigid bands' values. The unfolded band's shift and slope at 2 pairs of k-points then give the values with the dopant, and those with the same carriers in a uniform background in its place. Those points lie away from the array's Bragg planes, on HSE06's surface for the nearest of 0.5, 1, 2 or 3 carriers in the cell. An ordered array also slows an orbital just by mixing in the host's states that it folds nearby, as a random alloy wouldn't. So the slope is divided by that which the same mixture of up to 14 of the nearest would have in the rigid bands. The Fermi level and the edges keep the array's repulsion between those states, except among nearly level ones, whose mean is taken. The optical mass is ne²/ε₀ωp², with ωp unscreened, so a measured plasma edge lies lower by about √ε∞. It has no enhancement by phonons. None of these functionals has the carriers' dynamical screening, which narrows a real doped crystal's gap, and only the hybrid has part of their exchange. The absorption edge is the lowest vertical transition that the carriers don't block, whether or not it's allowed, with no excitons or band tails. The band that holds no carriers is taken to shift as its edge does. The array folds host states near the conduction edge onto each other, and the dopant's self-consistent potential mixes them. The scattering potential is the root-mean-square matrix element between those that first become nearly level, about 0.72 eV from the edge and 0.96 Å⁻¹ apart, times the cell's volume. Where a second band is nearly level at the same wavevector, the mean includes the element with it too, which may be zero by symmetry. In the Born approximation the rate of scattering between them goes as its square. It isn't a mobility, and says nothing of scattering between other states. It's left out where the dopant mixes them strongly with further levels.", "known_error": "The masses missed our check against measured plasma energies: for 10 pairs of host and dopant, HSE06's median error was 32%, and the meta-GGAs' 19 to 34%. In HSE06, Mo in In₂O₃ got no mass, and counts as a miss. P in Ge was within 1%, Sn in In₂O₃ about 10% too light, C in GaAs 45% too heavy, and Nb in SrTiO₃ 65% too light. Two labs' masses for Al in ZnO themselves differ by a factor of 1.8. The rise of the absorption edge, or of the Fermi level over the valence edge, missed our check: for 10 donors in oxides and GaN, HSE06's was always above the measured one, by a median of 0.24 eV, or 82%, and the meta-GGAs' by 0.23 to 0.29 eV. It had the right order in 39 of the 41 pairs of one lab's samples that differ by over 0.05 eV. The gap's narrowing by carriers missed our check: for Si in β-Ga₂O₃ and Zn in GaAs, HSE06 gave only about 12% of that inferred from measurements, and the meta-GGAs about 5%. In our tests on F in ZnO and Al in Si, a cutoff of 620 eV with finer grids moved the meta-GGAs' change of gap, Fermi level and mass by at most 1%. For Al in 54 atoms of Si, a finer k-mesh moved HSE06's by 3%, 1% and under 1%. The array's shape matters. For 147 dopants in two shapes of cell, scaled to one concentration, r²SCAN's change of gap differed by a median of 0.012 eV (28% of it), and for one in ten by over 0.04 eV, or more than its own size. Between two shapes of cell, for 120 donors and acceptors in r²SCAN, the dopant's effect on the Fermi level differed by a median of 0.006 eV (2% of its depth), and for one in ten by over 0.04 eV (9%). Its effect on the mass differed by under 4% of the mass for nine in ten. ", "HSE06, a screened hybrid": {"k_mesh": "2×2×2, shifted off Γ", "spin": "It was run without spin.", "outcome": "Each dopant gives 1 free electron to the host's conduction band, or 9.0×10²⁰ cm⁻³.", "undoped_gap_eV": 0.315, "gap_change_eV": -0.204, "conduction_edge": {"shift_eV": -0.294, "weight_kept_percent": 92, "on_the_dopant_percent": 4.2}, "valence_edge": {"shift_eV": -0.091, "weight_kept_percent": 96, "on_the_dopant_percent": 0.5}, "free_electrons": {"with_the_dopant": {"fermi_level_above_the_conduction_edge_eV": 1.141, "fermi_level_above_the_valence_edge_eV": 1.252, "absorption_edge's_rise_eV": 1.01, "optical_mass_in_electron_masses": 0.202, "unscreened_plasma_energy_eV": 2.48}, "undoped_in_a_uniform_background": {"gap_change_eV": -0.036, "fermi_level_above_the_conduction_edge_eV": 1.131, "absorption_edge's_rise_eV": 1.167, "optical_mass_in_electron_masses": 0.197, "unscreened_plasma_energy_eV": 2.51}, "undoped_with_rigid_bands": {"fermi_level_above_the_conduction_edge_eV": 1.124, "absorption_edge's_rise_eV": 1.197, "optical_mass_in_electron_masses": 0.2, "unscreened_plasma_energy_eV": 2.49, "states_at_the_fermi_level_per_eV_cm3": 3.9e+21}}, "band_at_the_fermi_surface": {"slope_over_the_undoped_band's": 0.99, "at_each_pair_of_k_points": [0.99, 0.99], "with_only_the_seven_nearest_put_down_to_the_array": 0.95, "with_the_array's_own_slowing": 0.85, "weight_kept_percent": 74, "on_the_dopant_percent": 8.0, "mostly_in_its_shell": "s", "on_the_replaced_atom_when_undoped_percent": 3.2}, "scattering_potential_for_electrons_eV_ang3": 89.0, "notes": ["The dopant's effect on the Fermi level's depth is uncertain, as another method's note shows."]}, "r²SCAN, a meta-GGA": {"k_mesh": "6×6×6, shifted off Γ", "spin": "It was run without spin.", "outcome": "Each dopant gives 1 free electron to the host's conduction band, or 9.0×10²⁰ cm⁻³.", "gap_change_eV": -0.161, "conduction_edge": {"shift_eV": -0.253, "weight_kept_percent": 92, "on_the_dopant_percent": 4.0}, "valence_edge": {"shift_eV": -0.092, "weight_kept_percent": 96, "on_the_dopant_percent": 0.5}, "free_electrons": {"with_the_dopant": {"fermi_level_above_the_conduction_edge_eV": 1.088, "fermi_level_above_the_valence_edge_eV": 1.033, "absorption_edge's_rise_eV": 0.992, "optical_mass_in_electron_masses": 0.207, "unscreened_plasma_energy_eV": 2.45}, "undoped_in_a_uniform_background": {"gap_change_eV": -0.004, "fermi_level_above_the_conduction_edge_eV": 1.076, "absorption_edge's_rise_eV": 1.136, "optical_mass_in_electron_masses": 0.203, "unscreened_plasma_energy_eV": 2.48}, "undoped_with_rigid_bands": {"fermi_level_above_the_conduction_edge_eV": 1.082, "absorption_edge's_rise_eV": 1.148, "optical_mass_in_electron_masses": 0.204, "unscreened_plasma_energy_eV": 2.47, "states_at_the_fermi_level_per_eV_cm3": 4.1e+21}, "rigid_bands'_change_with_spin_orbit_coupling": {"fermi_level's_depth_eV": -0.127, "optical_mass_percent": 1}}, "band_at_the_fermi_surface": {"slope_over_the_undoped_band's": 0.98, "at_each_pair_of_k_points": [0.98, 0.99], "with_only_the_seven_nearest_put_down_to_the_array": 0.94, "with_the_array's_own_slowing": 0.86, "weight_kept_percent": 76, "on_the_dopant_percent": 7.4, "mostly_in_its_shell": "s", "on_the_replaced_atom_when_undoped_percent": 3.4}, "scattering_potential_for_electrons_eV_ang3": 81.0, "notes": ["The dopant's effect on the Fermi level's depth is uncertain. Against the uniform background it's +0.01 eV by the sampled k-points, but -0.03 eV by the two cells' own k-meshes, of a depth of 1.09 eV.", "The conduction edge has fallen below the valence edge, so the gap is inverted."]}, "TASK, a meta-GGA made for band gaps": {"k_mesh": "6×6×6, shifted off Γ", "spin": "It was run without spin.", "outcome": "Each dopant gives 1 free electron to the host's conduction band, or 9.0×10²⁰ cm⁻³.", "gap_change_eV": -0.171, "conduction_edge": {"shift_eV": -0.27, "weight_kept_percent": 93, "on_the_dopant_percent": 4.6}, "valence_edge": {"shift_eV": -0.099, "weight_kept_percent": 96, "on_the_dopant_percent": 0.5}, "free_electrons": {"with_the_dopant": {"fermi_level_above_the_conduction_edge_eV": 1.132, "fermi_level_above_the_valence_edge_eV": 1.364, "absorption_edge's_rise_eV": 1.05, "optical_mass_in_electron_masses": 0.216, "unscreened_plasma_energy_eV": 2.4}, "undoped_in_a_uniform_background": {"gap_change_eV": -0.018, "fermi_level_above_the_conduction_edge_eV": 1.116, "absorption_edge's_rise_eV": 1.187, "optical_mass_in_electron_masses": 0.212, "unscreened_plasma_energy_eV": 2.42}, "undoped_with_rigid_bands": {"fermi_level_above_the_conduction_edge_eV": 1.122, "absorption_edge's_rise_eV": 1.212, "optical_mass_in_electron_masses": 0.214, "unscreened_plasma_energy_eV": 2.41, "states_at_the_fermi_level_per_eV_cm3": 4.5e+21}}, "band_at_the_fermi_surface": {"slope_over_the_undoped_band's": 0.99, "at_each_pair_of_k_points": [0.98, 0.99], "with_only_the_seven_nearest_put_down_to_the_array": 0.96, "with_the_array's_own_slowing": 0.89, "weight_kept_percent": 81, "on_the_dopant_percent": 7.3, "mostly_in_its_shell": "s", "on_the_replaced_atom_when_undoped_percent": 3.0}, "scattering_potential_for_electrons_eV_ang3": 67.0, "notes": ["The dopant's effect on the Fermi level's depth is uncertain. Against the uniform background it's +0.02 eV by the sampled k-points, but -0.02 eV by the two cells' own k-meshes, of a depth of 1.13 eV."]}, "LAK, a meta-GGA made for gaps and bonding": {"k_mesh": "6×6×6, shifted off Γ", "spin": "It was run without spin.", "outcome": "Each dopant gives 1 free electron to the host's conduction band, or 9.0×10²⁰ cm⁻³.", "gap_change_eV": -0.175, "conduction_edge": {"shift_eV": -0.265, "weight_kept_percent": 91, "on_the_dopant_percent": 4.4}, "valence_edge": {"shift_eV": -0.09, "weight_kept_percent": 96, "on_the_dopant_percent": 0.5}, "free_electrons": {"with_the_dopant": {"fermi_level_above_the_conduction_edge_eV": 1.003, "fermi_level_above_the_valence_edge_eV": 1.175, "absorption_edge's_rise_eV": 0.894, "optical_mass_in_electron_masses": 0.212, "unscreened_plasma_energy_eV": 2.42}, "undoped_in_a_uniform_background": {"gap_change_eV": -0.01, "fermi_level_above_the_conduction_edge_eV": 0.996, "absorption_edge's_rise_eV": 1.053, "optical_mass_in_electron_masses": 0.208, "unscreened_plasma_energy_eV": 2.45}, "undoped_with_rigid_bands": {"fermi_level_above_the_conduction_edge_eV": 0.999, "absorption_edge's_rise_eV": 1.065, "optical_mass_in_electron_masses": 0.208, "unscreened_plasma_energy_eV": 2.44, "states_at_the_fermi_level_per_eV_cm3": 4.1e+21}}, "band_at_the_fermi_surface": {"slope_over_the_undoped_band's": 0.98, "at_each_pair_of_k_points": [0.98, 0.99], "with_only_the_seven_nearest_put_down_to_the_array": 0.94, "with_the_array's_own_slowing": 0.84, "weight_kept_percent": 73, "on_the_dopant_percent": 8.0, "mostly_in_its_shell": "s", "on_the_replaced_atom_when_undoped_percent": 3.2}, "scattering_potential_for_electrons_eV_ang3": 84.0, "notes": ["The dopant's effect on the Fermi level's depth is uncertain. Against the uniform background it's +0.01 eV by the sampled k-points, but -0.04 eV by the two cells' own k-meshes, of a depth of 1.00 eV."]}}, "run_times": ["PBEsol relaxation of a doped cell in VASP, 6 runs (64 atoms): 272 to 770 s each on 8 vCPUs (AMD EPYC, Intel Xeon).", "r²SCAN relaxation of a doped cell in VASP, 2 runs (64 atoms): 915 to 3,866 s each on 32 vCPUs (AMD EPYC).", "r²SCAN relaxation of a doped cell in VASP (32 atoms): 537 s on 8 vCPUs (AMD EPYC).", "r²SCAN bands of the doped cell in VASP (32 atoms): 674 s on 16 vCPUs (AMD EPYC).", "r²SCAN stress of the doped cell in VASP (32 atoms): 875 s on 16 vCPUs (AMD EPYC).", "r²SCAN stress of the undoped cell in VASP (32 atoms): 1,117 s on 16 vCPUs (AMD EPYC).", "r²SCAN bands of the undoped cell in VASP (32 atoms): 851 s on 16 vCPUs (AMD EPYC).", "r²SCAN bands of the undoped cell with carriers in a uniform background in VASP (32 atoms): 669 s on 16 vCPUs (AMD EPYC).", "TASK bands of the doped cell in VASP (32 atoms): 1,022 s on 16 vCPUs (Intel Xeon).", "TASK bands of the undoped cell in VASP (32 atoms): 897 s on 16 vCPUs (AMD EPYC).", "TASK bands of the undoped cell with carriers in a uniform background in VASP (32 atoms): 763 s on 16 vCPUs (Intel Xeon).", "LAK bands of the doped cell in VASP (32 atoms): 667 s on 16 vCPUs (AMD EPYC).", "LAK bands of the undoped cell in VASP (32 atoms): 1,055 s on 16 vCPUs (AMD EPYC).", "LAK bands of the undoped cell with carriers in a uniform background in VASP (32 atoms): 634 s on 16 vCPUs (AMD EPYC).", "HSE06 bands of the doped cell in VASP (32 atoms): 1,151 s on 32 vCPUs (Intel Xeon).", "HSE06 bands of the undoped cell in VASP (32 atoms): 1,441 s on 32 vCPUs (Intel Xeon).", "HSE06 bands of the undoped cell with carriers in a uniform background in VASP (32 atoms): 1,662 s on 32 vCPUs (AMD EPYC)."]}